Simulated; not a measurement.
{"formula": "CaRuSi", "space_group": "P4/nmm", "property": "Bader charges", "method": {"name": "r²SCAN, with Bader's analysis of the density", "program": "our DFT code", "known_error": "In our tests on over 100 crystals, our DFT code's and VASP's mean charges of an element differed by 0.01 e in the median, and by about 0.3 e at most, in perchlorates, where our DFT code's match a calculation with all the electrons."}, "notes": ["A Bader charge is not an oxidation state: in a salt it's usually smaller, and in an alloy it also counts how the atoms share the space.", "Our own script averages the atoms' charges, and gives any maximum of the density on a bond between two like atoms of a non-metal or metalloid to those atoms.", "Electrons between the atoms, as in an electride, count as an atom's unless the density has a maximum there."], "values": {"mean_charges_e": {"Ca": 1.35, "Ru": -1.09, "Si": -0.26}, "mean_basin_volumes_Å3": {"Ca": 15.2, "Ru": 20.6, "Si": 24.1}}, "structure": {"origin_choice": 2, "cell": {"a": 4.254, "c": 6.634}, "sites": [["Ca", "2c", 0.25, 0.25, 0.3199], ["Ru", "2a", 0.75, 0.25, 0], ["Si", "2c", 0.25, 0.25, 0.8329]], "relaxed_in": "r²SCAN", "starting_structure": "a calculated one, made by putting other elements into a structure from the Materials Project or the Crystallography Open Database and relaxing it with the learned potential PET-OMat"}, "ground_state": {"method": "r²SCAN", "program": "our DFT code", "energy_above_hull_meV_per_atom": 0, "magnetic_order": "none"}, "run_times": {"this_property": ["Our DFT code, r²SCAN single point with Bader charges (6 atoms, 720 k-points): 14 s on 4 vCPUs (AMD EPYC)."]}}